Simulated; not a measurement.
{"step": "Ir(CO)3* → Ir(CO)2* + CO*", "face": "IrSi(011)", "about": "Part of a network of reactions for the thermal atomic layer deposition of IrSi on itself. The slab was cut from the crystal at rev-vdW-DF2's lattice (a = 5.556, b = 3.295, c = 6.265 Å), and is 7.4 Å thick, with its lowest 50% of atoms held and Si outermost. In rev-vdW-DF2 it had the lowest surface energy, by only 1 to 3%, of 38 endings of 9 low-index faces that aren't polar, each in its smallest cell, at chemical potentials midway between those of the film's equilibria with its two neighbouring solids. In rev-vdW-DF2's tests of this slab with Cl, CO and an adatom, a finer k-mesh than the energies' moved an energy of adsorption by up to 0.03 eV (1.6%), and more held layers by 0.07 eV (4.1%), where the percentages are of those energies' mean size.", "method": "Plane-wave PAW DFT in our DFT code. rev-vdW-DF2 made the structures and vibrations, from starts that learned potentials proposed, and r²SCAN+rVV10, optB88-vdW and RPBE are single points on those structures. optB88-vdW is close kin to rev-vdW-DF2, so their agreement shows little, and RPBE has no dispersion, so it binds large fragments too weakly. A star marks what is adsorbed. Each fragment is alone in its cell on a clean face, where a film that grows is crowded and rough. Energies are electronic, with no zero-point energy unless they say so. The slab is Ir48Si48, with its lowest 48 atoms held, in a cell of 1.57 nm² by 25 Å, with a dipole correction. Its k-mesh is 2×2 shifted for structures and 2×2 shifted for energies, which are extrapolated from a Gaussian smearing of 0.2 eV. Each energy had a search for lower electronic states. rev-vdW-DF2's also tested for a magnet, and the other methods have spin only where it found one. Wavenumbers are with the slab held still, so by the reduced mass the stretch of a bond to one of its atoms is too low, by up to about half where that atom is much the lighter. Reactants and products are each at their lowest found, and apart, from runs that aren't among those timed here. Atoms count as bonded within 1.22 times the sum of their covalent radii plus 0.1 Å, and hollows of different stacking aren't told apart.", "search": "The learned potential PET-MAD began 18 scans and 40 guesses with the bonds half made, and refined the lowest, which it also tried at 24 other places. Another learned potential climbed from 32 copies of the lowest tops. DFT tried 4 of the lowest paths, and a lower one may exist. Moves between sites and conformers are taken to be faster than the step. One calculator jumped between all these structures, which is the likely cause of any warning on its trajectory's energy.", "known_errors": ["Against 15 barriers of small molecules on Ru, Rh, Ir and NiAl, derived from measurements (three are those of functionals that match molecular beams, one of them RPBE), the mean absolute error was 0.41 eV (46% of the mean size) in rev-vdW-DF2, 0.50 (55%) in r²SCAN+rVV10, 0.35 (39%) in optB88-vdW and 0.16 (18%) in RPBE. On average rev-vdW-DF2 put the 7 from the gas 0.56 eV (77%) too low, the 5 splittings on the surface 0.29 eV (31%) too low and the 3 recombinations 0.28 eV (22%) too high. In rev-vdW-DF2, 29 differences between them of over 0.2 eV (0.87 on average) were 58% off, and 86% had the right sign. So rev-vdW-DF2 missed our pass mark (0.2 eV and 25%, with differences under 50% off and 85% right in sign). RPBE met it. Trends between faces are barely tested. No measured case had a halogen, a precursor or a large ligand, or was on Mo or a silicide.", "In all 26 whole reactions that were checked against tabulated enthalpies (of metal halides, carbonyls and RuO₄), all four methods put the way from the gaseous precursor to the film too far uphill, by a mean 1.6 to 1.9 eV a molecule (47% to 57% of the mean size). Their spread doesn't show this error, and how it's shared among the steps is unknown.", "A random 162 steps were searched again on PET-MAD alone, about three times as hard and from another seed. In rev-vdW-DF2 its top was over 0.1 eV lower (about 14% of a typical barrier) in 24, and that much higher in 11. Only 10 of the lower ones were converged saddles that lead to the products, and those were at most 0.5 eV lower.", "As a test of the program alone, VASP made r²SCAN+rVV10 single points on the same structures for 1099 steps of smaller fragments without spin. Its barriers differed from our DFT code's by a mean 0.004 eV (0.6% of their mean size), and by at most 0.03."], "outcome": "The top is a saddle that was converged on DFT's forces, with a negative curvature along its mode. DFT relaxations from its two sides gave the structures before and after it. Those could stop at 0.05 eV/Å, so either may be a shelf and no true minimum.", "top_above_the_reactants_eV": {"r²SCAN+rVV10": 0.66, "optB88-vdW": 0.45, "RPBE": 0.5}, "reaction_energy_eV": {"rev-vdW-DF2": -0.39, "r²SCAN+rVV10": -0.32, "RPBE": -0.53, "signs": "agree"}, "rates": {"about": "By transition-state theory, at kT/h over the highest in free energy of the top and the two sides, with no tunnelling, diffusion or count of equivalent paths. Where two fragments meet, a constant is per site, and is to be multiplied by both coverages. The adsorbate's atoms vibrate harmonically on a rigid slab, with imaginary modes and those under 50 cm⁻¹ raised to that, which understates the entropy of what is loosely bound.", "°C": [200, 300, 400], "forward": {"rev-vdW-DF2_zero_point_change_to_the_top_eV": -0.03, "rev-vdW-DF2_prefactor_over_the_top_at_300_°C_per_s": "7.3e+12", "log10_rate_constant_per_s": {"rev-vdW-DF2": [7.7, 8.7, 9.3], "r²SCAN+rVV10": [6.1, 7.3, 8.2], "optB88-vdW": [8.3, 9.2, 9.8], "RPBE": [7.8, 8.7, 9.4], "range": [2.2, 1.9, 1.6], "range_without_RPBE": [2.2, 1.9, 1.6]}}, "backward": {"rev-vdW-DF2_zero_point_change_to_the_top_eV": -0.02, "rev-vdW-DF2_prefactor_over_the_top_at_300_°C_per_s": "6.3e+11", "log10_rate_constant_per_s": {"rev-vdW-DF2": [2.4, 4.1, 5.2], "r²SCAN+rVV10": [1.6, 3.3, 4.6], "optB88-vdW": [1.8, 3.5, 4.8], "RPBE": [1.1, 2.9, 4.2], "range": [1.3, 1.2, 1.0], "range_without_RPBE": [0.8, 0.8, 0.6]}}}, "in_rev-vdW-DF2": {"apart": {"Ir(CO)3*": "Ir to 4 Ir and 2 Si; C to 1 Ir (×2); O to 1 Si", "Ir(CO)2*": "Ir to 4 Ir and 2 Si", "CO*": "C to 2 Ir"}, "along_the_path": {"before": {"eV_against_the_top_on_the_structures_mesh": -0.48, "parting_Ir1–C4_Å": 2.09, "bonded": "Ir to 4 Ir and 2 Si; C to 1 Ir (×2); O to 1 Si"}, "top": {"eV_against_the_top_on_the_structures_mesh": 0.0, "parting_Ir1–C4_Å": 2.35, "bonded": "Ir to 3 Ir and 2 Si; C to 1 Ir (×2); O to 1 Si"}, "after": {"eV_against_the_top_on_the_structures_mesh": -0.23, "parting_Ir1–C4_Å": 3.12, "bonded": "Ir to 3 Ir and 2 Si; C to 1 Ir (×2); O to 1 Si"}}, "at_the_top": {"bonds_to_the_slab_Å": {"Ir1–Si(s)": [2.42, 2.88], "Ir1–Ir(s)": [2.77, 2.88, 3.04], "C2–Ir(s)": [1.97], "O3–Si(s)": [1.93], "C4–Ir(s)": [1.98]}, "own_bonds_Å": {"Ir1–C2": 2.0, "C2–O3": 1.28, "Ir1–C4": 2.35, "C4–O5": 1.17, "Ir1–C6": 1.86, "C6–O7": 1.16}, "bader_charge_e": -1.02, "bader_charges_e": {"Ir1": 0.11, "C2": 0.5, "O3": -1.24, "C4": 0.84, "O5": -1.09, "C6": 0.96, "O7": -1.09}, "work_function_eV": {"clean": 4.95, "with_it": 5.33}, "d_band_centre_of_the_bonded_atoms_when_clean_eV": -2.12, "largest_move_of_a_slab_atom_Å": 0.4, "wavenumbers_cm-1": "133i 53 64 72 98 114 125 174 237 321 362 408 436 461 476 499 519 716 1355 1848 2012", "structure_Å": "Ir1 0.00 0.00 1.24; C2 -0.21 1.98 1.14; O3 -0.11 3.14 1.68; C4 -1.29 -1.95 1.49; O5 -1.93 -2.22 2.43; C6 0.50 -0.20 3.02; O7 0.82 -0.29 4.13; Si(s) -0.20 -0.40 -1.60; Ir(s) 1.89 0.85 -0.98; Ir(s) -0.42 -2.44 -0.21; Ir(s) -0.82 1.78 -0.72; Si(s) 1.74 -1.29 0.18; Si(s) -0.56 4.20 0.14"}}, "run_times": ["a search for a fragment's poses with the learned potential PET-MAD (103 atoms): 1,281 s on 16 vCPUs (Intel Xeon).", "a search for a step's saddles with the learned potential PET-MAD (103 atoms): 813 s on 16 vCPUs (AMD EPYC).", "rev-vdW-DF2 search for a saddle and its ends in our DFT code, with the learned potential PET-MAD choosing the steps, 2 runs (103 atoms): 770 to 5,471 s each on 16 vCPUs (AMD EPYC).", "rev-vdW-DF2 relaxation of a slab in our DFT code (96 atoms): 55 s on 16 vCPUs (AMD EPYC).", "rev-vdW-DF2 single point on a slab in our DFT code, with a search for lower electronic states, 3 runs (96 to 103 atoms): 29 to 323 s each on 16 vCPUs (AMD EPYC).", "r²SCAN+rVV10 single point on a slab in our DFT code, with a search for lower electronic states, 2 runs (96 to 103 atoms): 116 to 146 s each on 16 vCPUs (AMD EPYC).", "optB88-vdW single point on a slab in our DFT code, with a search for lower electronic states, 2 runs (96 to 103 atoms): 31 to 49 s each on 16 vCPUs (AMD EPYC).", "RPBE single point on a slab in our DFT code, with a search for lower electronic states, 2 runs (96 to 103 atoms): 21 to 62 s each on 16 vCPUs (AMD EPYC, Intel Xeon).", "searches for saddles and their ends with a learned potential, and not DFT (103 atoms): 43 s on one shared H100.", "rev-vdW-DF2 force constants of an adsorbate by finite differences in our DFT code, 2 runs (103 atoms): 586 to 754 s each on 16 vCPUs (AMD EPYC, Intel Xeon)."]}